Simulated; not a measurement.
{"formula": "La3MgBi5", "space_group": "P6_3/mcm", "property": "surface energy and work function", "of": {"face": "(1 0 -1 1)", "termination": "half a plane of LaBi, with Bi at 0.43 Å beneath it as cut"}, "method": {"name": "r²SCAN+rVV10 on a slab", "program": "dft", "known_error": "In our r²SCAN tests, work functions were 0.2 eV too low on average and up to 0.7 (37 faces of 16 crystals), and five elements' mean surface energies within 21% of measurement; compounds' are untested."}, "notes": ["The surface stress is rough: in our test on one face of a metal, it went from 0.8 to 1.9 N/m with the mesh and the thickness.", "The cut leaves half of one plane on each side, and a face that ends in a whole plane can have very different values.", "The slab is bare and stoichiometric. A learned potential (PET-OMat) chose its cut and starting positions, from which r²SCAN+rVV10 relaxed it, with its middle held. A reconstruction may have been missed, and no other thickness was tried.", "The values leave out spin–orbit coupling."], "structure": {"cell": {"a": 9.807, "c": 6.537}, "sites": [["La", "6g", 0.38, 0, 0.25], ["Mg", "2b", 0, 0, 0], ["Bi", "4d", "1/3", "2/3", 0], ["Bi", "6g", 0.7349, 0, 0.25]], "relaxed_in": "r²SCAN+rVV10", "starting_structure": "a calculated one from the Materials Project", "slab": {"atoms": 72, "thickness_A": 10.4, "surface_cell": {"a": 9.81, "b": 21.44, "gamma": 90.0}}}, "values": {"surface_energy_J_per_m2": 0.83, "work_function_eV": 3.88, "tensile_surface_stress_averaged_over_directions_N_per_m": 0.7, "outer_atoms_move_out_from_slab_middle_A": {"Bi": 0.1, "La": -0.26}}, "ground_state": {"method": "r²SCAN+rVV10", "program": "dft", "energy_above_hull_meV_per_atom": 46, "magnetic_order": "none"}, "notes_on_the_results": {"notes": ["Relaxing forms new Bi–Bi bonds of 3.16 Å in place of severed ones.", "The cut breaks 17.1 La–Bi (3.31 to 3.48 Å), 2.9 La–La (4.03 Å), 2.9 Mg–Bi (3.07 Å), 1.9 Bi–Bi (3.27 Å) and 1.0 Mg–Mg (3.27 Å) bonds per nm², for the two new faces together.", "Another cut of this face gives 0.82 J/m², as the mean of its two sides.", "Another cut of this face gives 0.81 J/m², as the mean of its two sides."]}, "run_times": {"this_property": ["The learned potential PET-OMat, first guess at the structure, which DFT may not use (18 atoms): 8 s on 4 vCPUs (AMD EPYC).", "The learned potential PET-OMat, screening and relaxations of candidate slabs, 4 runs: from 82 s (at most 112 atoms, 1 face) to 3.8 min (at most 112 atoms, 11 faces) on 16 vCPUs, summing to 9.6 min.", "r²SCAN+rVV10 relaxation in a fixed cell, 5 runs (cell with vacuum): from 41 s (36 atoms, 24 k-points, 6 steps) to 9.2 min (72 atoms, 8 k-points, 10 steps) on 16 vCPUs, summing to 25 min.", "r²SCAN+rVV10 single point, 9 runs: from 49 s (18 atoms, 432 k-points) to 4.0 min (72 atoms, 18 k-points, cell with vacuum) on 16 vCPUs, summing to 24 min.", "r²SCAN+rVV10 single point (72 atoms, 15 k-points, cell with vacuum): 10 s on one H100 GPU.", "Together these used 16 vCPU-hours and 10 s of an H100.", "These runs were for 5 cuts of its faces together."]}}